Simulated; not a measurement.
{"formula": "Ni3Sn4", "space_group": "C2/m", "property": "pair of antisites", "of": {"defect": "Ni and Sn on each other's sites", "charge": 0}, "method": {"name": "r²SCAN supercell, relaxed in a fixed cell", "program": "dft", "known_error": "It wasn't checked against measurement; in seven tests a larger cell changed it by up to 0.34 eV, and may change it by more where the two atoms aren't neighbours or leave their sites."}, "notes": ["Two nearby atoms of unlike elements, from among Ni and Sn, were exchanged in a supercell of 56 atoms that repeats every 9.6 Å, and all atoms were relaxed in the fixed cell.", "An element's sites are numbered in the order in which the structure lists them.", "The values leave out spin–orbit coupling.", "The remaining notes are on the crystal's structure and ground state.", "r²SCAN puts grey tin, the reference for Sn, about 0.1 eV per atom too far below white tin, the metal (against the real difference in Mehl et al., arXiv:2010.07168). So a metal's formation energy can be about 0.1 eV too high for each Sn atom, as our fit to measured intermetallics also finds, with a wide scatter. That changes its energy above the hull only where elemental Sn is a competing phase."], "values": {"energy_to_exchange_two_nearby_atoms_eV": 2.02}, "structure": {"cell": {"a": 12.183, "b": 4.059, "c": 5.2, "beta": 105.06}, "sites": [["Ni", "2a", 0, 0, 0], ["Ni", "4i", 0.2154, 0, 0.3364], ["Sn", "4i", 0.1722, 0, 0.8128], ["Sn", "4i", 0.4274, 0, 0.6864]], "relaxed_in": "r²SCAN", "starting_structure": "a measured one from the Crystallography Open Database"}, "ground_state": {"method": "r²SCAN", "program": "dft", "energy_above_hull_meV_per_atom": 7, "magnetic_order": "none"}, "notes_on_the_results": {"notes": ["The cheapest pair that stays exchanged is Ni1–Sn1 (2.53 Å), whose exchange takes 2.02 eV.", "The mean distance to the atoms that were nearest to each site goes from 2.63 to 2.85 Å with Sn on Ni1's site and from 2.64 to 2.57 Å with Ni on Sn1's site. The distances that shorten by 0.4 Å or more, to under 3.6 Å, are 2 Ni–Sn from 3.10 to 2.64 Å and 1 Ni–Sn from 3.34 to 2.72 Å. One Ni atom moves by 0.6 Å.", "A learned potential (PET-OMat) gave DFT its first guesses, and found no other low minimum by pushing the atoms around this pair, leaving aside any in which it goes back. Also relaxed: Ni1–Sn2 (2.61 Å), 0.22 eV higher; Ni2–Sn1 (2.66 Å), 0.72 eV higher; Ni2–Sn2 (4.80 Å), 1.34 eV higher; Ni2–Sn2 (4.90 Å), 1.44 eV higher; Ni2–Sn2 (4.66 Å), 1.48 eV higher; Ni2–Sn2 (4.38 Å), 1.54 eV higher; Ni2–Sn2 (4.76 Å), 1.59 eV higher. Ni2–Sn1 (2.64 Å), Ni2–Sn1 (2.67 Å), Ni2–Sn2 (2.66 Å) and Ni2–Sn2 (2.75 Å) don't count, since in that potential one of the two atoms goes back to its own site."]}, "run_times": {"this_property": ["The learned potential PET-OMat, relaxations of a supercell with an antisite pair, 2 runs (56 atoms): 39 s (5 defect positions) and 45 s (7 defect positions) on 16 vCPUs (AMD EPYC).", "r²SCAN relaxation in a fixed cell, 10 runs (56 atoms, 18 k-points): from 6.5 min (5 steps) to 15 min (4 steps) on 16 vCPUs, summing to 1.7 h.", "r²SCAN single point, 15 runs: from 43 s (7 atoms, 1,440 k-points) to 36 min (56 atoms, 18 k-points, spin-polarised) on 16 vCPUs, summing to 3.8 h.", "r²SCAN single point (7 atoms, 144 k-points): 11 s on 4 vCPUs (AMD EPYC).", "r²SCAN single point, 2 runs (56 atoms, 180 k-points): 10 to 30 min each on 32 vCPUs (AMD EPYC).", "Together these used 109 vCPU-hours.", "Its runs, timed or not, include those on the perfect crystal."]}}